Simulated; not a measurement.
{"formula": "CaAl2Si2O8", "space_group": "P-1", "property": "point defect", "of": {"defect": "F on O's site", "site": ["O", "2i", 0.0066, 0.0651, 0.331]}, "method": {"name": "r²SCAN supercell at one k-point, searched from several starting structures in PBEsol, corrected for its size, and set against HSE06's band edges", "program": "VASP 6.6.1, with our DFT code for the band edges and the permittivity, and pydefect 0.10.1 for the correction"}, "notes": ["Charges from +1 to −1 were calculated, in a supercell of 104 atoms whose images lie 11.4 Å apart. There, at one mean-value k-point, away from Γ, VASP relaxed 14 defect structures with PBEsol, and then, with r²SCAN, the best at each charge that the defect held. A relaxation stops, often at its first step in the second functional, once it is predicted to gain under 4 meV more in the first or 8 meV in the second, and that gain is counted. One that runs out of steps may have up to 50 meV left. The size correction (after Kumagai and Oba) uses a static permittivity of 5.5 to 10.2 by axis. Of three sites it is on the one that is lowest at a charge of +1, by 0.04 and 0.12 eV in PBEsol. Its other charges were started only there, and on another site its levels may differ. Of the 16 sites that O has, only three were calculated.", "The remaining notes are on the crystal's structure and ground state.", "The gap in r²SCAN is typically 20 to 30% too narrow, by our tests."], "caution": "Some of these results are doubtful; see the notes after them.", "structure": {"cell": {"a": 8.149, "b": 8.765, "c": 9.474, "alpha": 89.68, "beta": 82.3, "gamma": 84.89}, "sites": [["Ca", "2i", 0.1892, 0.0816, 0.0767], ["Ca", "2i", 0.2677, 0.4224, 0.5], ["Al", "2i", 0.0238, 0.7778, 0.555], ["Al", "2i", 0.1114, 0.7278, 0.0475], ["Al", "2i", 0.3802, 0.4324, 0.8101], ["Al", "2i", 0.4997, 0.0598, 0.3112], ["Si", "2i", 0.0016, 0.4458, 0.2061], ["Si", "2i", 0.1064, 0.07, 0.706], ["Si", "2i", 0.4044, 0.7607, 0.4459], ["Si", "2i", 0.4762, 0.7462, 0.9544], ["O", "2i", 0.0066, 0.0651, 0.331], ["O", "2i", 0.0088, 0.7002, 0.8982], ["O", "2i", 0.026, 0.12, 0.8703], ["O", "2i", 0.0664, 0.3778, 0.3531], ["O", "2i", 0.089, 0.2071, 0.5901], ["O", "2i", 0.1337, 0.5592, 0.1377], ["O", "2i", 0.1828, 0.4658, 0.7539], ["O", "2i", 0.2282, 0.6983, 0.5108], ["O", "2i", 0.2924, 0.8255, 0.0217], ["O", "2i", 0.295, 0.0102, 0.7122], ["O", "2i", 0.3725, 0.9148, 0.3596], ["O", "2i", 0.3955, 0.2802, 0.9289], ["O", "2i", 0.4329, 0.1314, 0.1536], ["O", "2i", 0.4455, 0.5958, 0.8723], ["O", "2i", 0.4748, 0.2154, 0.4325], ["O", "2i", 0.4974, 0.3887, 0.6414]], "relaxed_in": "r²SCAN", "starting_structure": "a calculated one from the Materials Project"}, "values": {"host_band_gap_eV": 6.72, "stable_charges": [1, -1], "transition_levels": [{"charges": "+1/-1", "above_valence_band_eV": 4.74, "below_conduction_band_eV": 1.98}], "formation_energy_with_fermi_level_at_valence_band_top_eV": {"+1": -2.91, "0": 2.64, "-1": 6.58}, "formation_energy_with_fermi_level_in_mid_gap_eV": 0.45, "growth_for_these_energies": {"favours_the_defect": "most", "chemical_potentials_from_elements_at_0_K_eV": {"F": -4.9, "O": -4.53}, "in_equilibrium_with": ["elemental Si", "solid SiO₂ from the Materials Project", "solid Al₂SiO₅ from the Materials Project", "solid Ca₃Al₂Si₃O₁₂ from the Materials Project", "solid CaAlSiO₄F from the Materials Project"]}}, "ground_state": {"method": "r²SCAN", "program": "our DFT code", "energy_above_hull_meV_per_atom": 4, "magnetic_order": "none"}, "notes_on_the_results": {"notes": ["Aligned by the mean electrostatic potential, HSE06's valence-band top lies 0.84 eV below r²SCAN's, and its conduction-band bottom 0.27 eV above r²SCAN's, whose gap is 5.61 eV with the supercell's settings. Unless it is said below, a deep level stays put while those edges move, so its depth changes by that edge's shift.", "The level (+1/−1) takes more than one electron at once (negative U), and there the charge 0 lies 0.81 eV higher.", "At a charge of +1, it has 1 Si at 1.74 Å and 1 Al at 1.80 Å, where O had 1 Si at 1.63 Å and 1 Al at 1.73 Å, and one Ca atom has moved 0.7 Å away from the defect's site. At a charge of −1, it has 1 Al at 1.83 Å and 1 Ca at 2.31 Å, where O had 1 Si at 1.63 Å and 1 Al at 1.73 Å (of which 1 Si is now 2.95 Å away), and lies 1.6 Å off the site, and one Ca atom has moved 0.8 Å off its site.", "These energies put the crystal 4 meV per atom above its competing phases of other formulas, which is within the functional's error, so it is taken as level with them, which narrows the chemical potentials' range or fixes them.", "F₂ and O₂ are taken as no richer than at 1000 K and 1 bar, and all else is at 0 K. With the Fermi level less than 2.91 eV above the valence-band top, or less than 0.15 eV below the conduction-band bottom, its energy is below zero, so it would form until it had pushed the Fermi level back.", "Only the nearest neighbours are listed, so longer bonds may be left out. HSE06 often makes so wide a gap too narrow, by a few tenths of an eV or, in the widest, by over 2 eV, so levels may lie further from one edge or both than is given, and one just inside the true gap may be missed. The edges' error also passes into the formation energies of charged states, and of those with a shallow or localised carrier.", "Another form of this crystal is 4 meV per atom lower, so this one may be unstable to a distortion that this supercell can't hold."], "on_the_method": {"known_error": "Twenty donors' levels were 0.15 eV from measured ones on average, but the seven deeper than 0.1 eV were 0.4 off and the worst 1.4; formation energies were 0.5 eV off for Schottky and Frenkel pairs, nearly all in halides, and a like calculation of neutral oxygen vacancies was 0.8 eV off."}}, "run_times": {"this_property": ["Our DFT code, r²SCAN single point (52 atoms, 16 k-points): 9 s on 16 vCPUs (AMD EPYC).", "Our DFT code, HSE06 single point (52 atoms, 12 k-points): 2.5 min on 32 vCPUs (AMD EPYC).", "Our DFT code, r²SCAN single point with band energies (52 atoms, 36 k-points, bands at 4 k-points): 17 s on 16 vCPUs (AMD EPYC).", "Our DFT code, r²SCAN DFPT Γ-point phonons, permittivity and Born charges with their ground state (52 atoms, 16 k-points, further k-points of its own for the field's response): 9 s on one H100 GPU.", "pydefect, finite-size charge corrections, 13 runs: 2 to 3 s each on 4 vCPUs (AMD EPYC), summing to 28 s.", "Its runs, timed or not, include those on the perfect crystal, and any on an element, but not those behind its hull of competing phases."]}}